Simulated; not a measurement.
{"formula": "CeCm4O10", "space_group": "I4/mmm", "property": "relaxed structure and formation energy", "method": {"name": "r²SCAN", "program": "dft", "known_error": "On compounds of Pa to Cm in our tests, with or without rVV10, it missed over 50 measured formation enthalpies by 0.07 to 0.08 eV per atom and 147 volumes by 2.2% on average."}, "notes": ["DFT took every step of the relaxation. No distortion of lower symmetry was looked for, except any that an order of spins or orbitals brings, so the crystal may be unstable against one.", "The values with spin–orbit coupling rest on a further run, with no atom moved and the spins started along c. All the others leave it out. With Pa to Cm we haven't tested the coupling's effect on the formation energy against measurement, and it can differ much between functionals and between programs.", "The hull is built from a list of measured and predicted phases of these elements, in the same method. Most of those were relaxed by a learned potential and then loosely by DFT, which in a few left the potential's cell as it was.", "In our tests the cohesive energies of Th to Cm missed by up to 1 eV per atom.", "The density takes Cm's mass number as 247.", "The states at the Fermi level are averaged over about 0.1 eV.", "A label such as Cm1 counts that element's sites, in the structure's order.", "The formation energy is relative to fcc Ce, antiferromagnetic distorted double hcp Cm and O₂ molecules.", "Our list of phases has no other structure of this formula, so none was compared.", "Nearly all the compounds of Cm from which the hull is built are copies of like elements' compounds, so a missing competing phase is likelier than usual.", "r²SCAN leaves the 4f electron of trivalent Ce at the Fermi level, which can make an insulator a metal. A partly filled 4f shell has several states in r²SCAN, and a calculation can end in one that is up to 0.1 eV per atom above the lowest.", "A partly filled 5f shell has several states in r²SCAN, and a calculation can end in one that is up to 0.1 eV per atom above the lowest, with another gap and another ranking of the magnetic orders.", "The moments on curium are the spins alone, without the orbital moment, which opposes the spin and is usually as large or larger. The real moments on curium, and their order, may be quite different, or they may vanish.", "Curium has no stable isotope, so this crystal is radioactive.", "r²SCAN can choose the wrong magnetic order in a metal."], "caution": "Some of these results are doubtful; see the notes after them.", "structure": {"cell": {"a": 3.835, "c": 27.079}, "sites": [["Ce", "2a", 0, 0, 0], ["Cm", "4e", 0, 0, 0.2], ["Cm", "4e", 0, 0, 0.4004], ["O", "4d", 0, 0.5, 0.25], ["O", "8g", 0, 0.5, 0.0502], ["O", "8g", 0, 0.5, 0.1503]], "relaxed_in": "r²SCAN", "before_relaxation": {"source": "a guess, made by putting other elements into another crystal's structure, with its cell estimated from like compounds, by learned potentials and a fit to DFT's volumes", "space_group": "I4/mmm", "cell": {"a": 3.826, "c": 27.046}, "sites": [["Ce", "2a", 0, 0, 0], ["Cm", "4e", 0, 0, 0.2001], ["Cm", "4e", 0, 0, 0.3996], ["O", "4d", 0, 0.5, 0.25], ["O", "8g", 0, 0.5, 0.0512], ["O", "8g", 0, 0.5, 0.1508]]}}, "values": {"formation_energy_eV_per_atom": -3.16, "energy_above_hull_meV_per_atom": 4, "cohesive_energy_eV_per_atom": 6.33, "band_gap_eV": 0.0, "states_at_fermi_level_per_eV_per_atom": 0.47, "unenhanced_sommerfeld_coefficient_mJ_per_K2_per_mol_of_atoms": 1.1, "density_g_per_cm3": 10.74, "volume_Å3_per_atom": 13.28, "magnetic_order": "ferromagnetic", "kind_of_order_is_decided_in_this_method": false, "net_moment_μB_per_formula_unit": 24.0, "formation_energy_with_spin_orbit_eV_per_atom": -3.203, "band_gap_with_spin_orbit_eV": 0.0, "states_at_fermi_level_with_spin_orbit_per_eV_per_atom": 0.48, "dimensions_of_bonding": 3, "is_polar": false, "nearest_neighbours_Å": {"Cm–O": 2.34, "Ce–O": 2.35}, "neighbours": {"Ce": "8 O at 2.35 Å [CeO₈ cube]", "Cm1": "8 O (4 at 2.34 and 4 at 2.35 Å) [CmO₈ cube]", "Cm2": "8 O (4 at 2.34 and 4 at 2.36 Å) [CmO₈ cube]", "O1": "4 Cm at 2.35 Å", "O2": "2 Cm at 2.34 Å and 2 Ce at 2.35 Å", "O3": "4 Cm (2 at 2.34 and 2 at 2.36 Å)"}, "shortest_distances_of_other_pairs_Å": {"Ce–Cm": 3.82, "Cm–Cm": 3.83, "Ce–Ce": 3.84}, "lowest_mixture_of_other_formulas": [{"formula": "CmO2", "space_group": "Fm-3m", "share_of_atoms": 0.8, "formation_energy_eV_per_atom": -3.026}, {"formula": "CeO2", "space_group": "Fm-3m", "share_of_atoms": 0.2, "formation_energy_eV_per_atom": -3.718, "structure_is_from": "the Materials Project"}], "energy_above_that_mixture_meV_per_atom": 4}, "notes_on_the_results": {"notes": ["Through its 8 O, Ce shares edges with 4 Ce and 8 Cm. Through its 8 O, Cm1 shares edges with 12 Cm. Through its 8 O, Cm2 shares edges with 4 Ce and 8 Cm.", "The relaxed crystal is itself among the listed phases, one built by analogy with a form of CeTh₄O₁₀.", "The magnetic order is undecided, since the lowest states are too close to rank with confidence.", "r²SCAN puts the filled 5f levels of curium too high and the empty ones too low, which can close a gap, and then makes its magnetic order unreliable. Such salts are usually insulators, so the real crystal may well have a gap."]}, "run_times": {"relaxation_and_ground_state": ["r²SCAN single point, 8 runs (15 atoms, spin-polarised): from 43 s (49 k-points) to 2.2 min (144 k-points, light settings) on 4 vCPUs (Intel Xeon), summing to 13 min.", "r²SCAN single point, 17 runs (spin-polarised): from 14 s (30 atoms, 72 k-points, light settings) to 6.3 min (60 atoms, 144 k-points, light settings) on 16 vCPUs, summing to 21 min.", "r²SCAN relaxation, 2 runs (15 atoms, 200 k-points, spin-polarised, 6 steps): 1.8 to 2.4 min each on 16 vCPUs (Intel Xeon).", "r²SCAN single point with band energies, 2 runs (15 atoms, 484 k-points, spin-polarised): 54 s (bands at 15 k-points) and 97 s (bands at 119 k-points) on 16 vCPUs (Intel Xeon).", "r²SCAN single point with density of states (15 atoms, 144 k-points, 1,152-point k-mesh for the density of states, spin-polarised): 28 s on 16 vCPUs (AMD EPYC).", "r²SCAN+SOC single point with density of states (15 atoms, 144 k-points, 1,152-point k-mesh for the density of states): 6.2 min on 16 vCPUs (Intel Xeon).", "Together these used 10 vCPU-hours."]}}